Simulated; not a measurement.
{"formula": "Sc4Co2RuSn", "space_group": "R-3m", "property": "altermagnetism and spin splitting", "method": {"name": "r²SCAN", "program": "dft", "known_error": "Its classing of a given order agreed with a second analysis for all 137 antiferromagnets in our tests, so it is as sure as the calculated order and structure."}, "notes": ["In the calculated order, spins are opposed in all of the Co–Co pairs at 4.59 Å and in none at 4.65 Å. The real crystal's pattern can be another.", "The values leave out spin–orbit coupling.", "The remaining notes are on the crystal's structure and ground state.", "r²SCAN puts the magnetic metals Cr, Fe and Co too low in energy beside many of their compounds, so one that has been made can seem unstable, most of all where that element is among its competing phases.", "r²SCAN can give a metal moments that are too large, or that the real one lacks, and can choose the wrong order."], "structure": {"cell": {"a": 4.645, "c": 22.868}, "sites": [["Sc", "6c", 0, 0, 0.1153], ["Sc", "6c", 0, 0, 0.3681], ["Co", "6c", 0, 0, 0.2482], ["Ru", "3a", 0, 0, 0], ["Sn", "3b", 0, 0, 0.5]], "relaxed_in": "r²SCAN", "starting_structure": "a calculated one from the Alexandria database"}, "values": {"is_altermagnet": false, "largest_spin_moment_within_a_sphere_μB": 1.61}, "ground_state": {"method": "r²SCAN", "program": "dft", "energy_above_hull_meV_per_atom": 31, "magnetic_order": "antiferromagnetic"}, "notes_on_the_results": {"notes": ["It isn't an altermagnet, since a translation takes one spin's atoms to the other's, which makes the two spins' bands the same at every k-point. None of the orders that were searched is one."]}}